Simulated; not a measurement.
{"formula": "YbNiAl2", "space_group": "Cmcm", "property": "magnetic ordering temperature, exchange couplings and magnons", "method": {"name": "r²SCAN linear response, with a classical Monte Carlo", "program": "The DFT code and UppASD 6.0.2"}, "notes": ["The spins are turned slightly, with all the electrons free to relax, and the energy is mapped on E = −Σ J e·e over pairs of unit vectors, so a positive J favours parallel spins.", "The response is on a k-mesh of 360 points, with 172 empty bands and a smearing of 0.1 eV.", "The Curie–Weiss temperature is much rougher than an ordering temperature, and can have the wrong sign where couplings compete.", "The remaining notes are on the crystal's structure and ground state.", "r²SCAN binds trivalent Yb too weakly, by about 0.6 eV for each Yb atom beyond its usual error, and divalent YbCl₂ by 0.4, in our tests against measurement. It also puts Yb's filled 4f levels too high, which narrows the gap of a compound of divalent Yb or closes it."], "caution": "Some of these results are doubtful; see the notes after them.", "structure": {"cell": {"a": 4.012, "b": 10.07, "c": 6.962}, "sites": [["Yb", "4c", 0, 0.0556, 0.25], ["Ni", "4c", 0, 0.7817, 0.25], ["Al", "8f", 0, 0.3375, 0.0558]], "relaxed_in": "r²SCAN", "starting_structure": "a measured one from the Crystallography Open Database"}, "values": {"neel_temperature_K": null}, "ground_state": {"method": "r²SCAN", "program": "dft", "energy_above_hull_meV_per_atom": 0, "magnetic_order": "antiferromagnetic", "kind_of_order_is_decided_in_this_method": false}, "notes_on_the_results": {"notes": ["Because of the f moments of Yb, none of the figures below is given as a value.", "In this calculation it is a metal. Its spins are Yb 0.30 μB, with what they induce around them. Spin–orbit coupling is left out, and the functional describes the f moments of Yb badly, so what follows may be far from the truth.", "The chief couplings in meV, each with the first atom's number of such neighbours and how their spins lie: Yb–Yb +0.05 (2 at 3.66 Å, opposed), +0.14 (2 at 4.01 Å, parallel), +0.08 (4 at 5.42 Å, opposed), +0.01 (4 at 5.42 Å, opposed), −0.03 (4 at 5.61 Å, parallel), +0.10 (4 at 7.98 Å, parallel), +0.04 (4 at 9.28 Å, parallel).", "All of one atom's couplings add up to: Yb +0.06 meV. In such a sum each counts as positive where it favours this order. The model fades them out between 7 and 14 Å, and each sum is of the faded ones, though the chief couplings are given whole. Couplings that aren't listed change these sums markedly. In the model, parallel spins lie 0.55 meV per spin below this order, with the structure held.", "Cooled in UppASD, the model ends in another collinear order, 0.55 meV per spin below this order. That gain is 94.7% of the cooled state's energy. In that state the Yb–Yb pairs at 3.66 Å that are opposed in this order have a mean cosine of +1.00, and the Yb–Yb pairs at 5.42 Å that are opposed in this order have a mean cosine of +1.00.", "In a classical Monte Carlo (UppASD) the cooled state orders at 3.8 K, against 4.5 K in mean field. That state isn't the collinear order that was calculated. Couplings from small turns may not hold so far from the calculated order, so they suggest only that turning some spins would lower it. Moments this small change their size as they turn, which the model leaves out, so the temperatures may be wrong by a factor of two or more. The Curie–Weiss temperature is +4.5 K.", "The remaining notes are on the crystal's structure and ground state.", "The magnetic order is undecided, since the lowest states are too close to rank with confidence. DFT often gives a metal weak moments that the real one lacks, so this one's may not be real.", "Spin–orbit coupling takes the ground state's density of states at the Fermi level from 1.26 to 2.29 per eV per atom. So large a change may come from a sharp peak, and is then unreliable.", "Spin–orbit coupling takes the ground state's largest spin moment from 0.29 to 0.17 μB."]}, "run_times": {"this_property": ["r²SCAN single point (16 atoms, 60 k-points, spin-polarised, light settings): 74 s on 4 vCPUs (AMD EPYC).", "r²SCAN single point with exchange couplings (16 atoms, 360 k-points, spin-polarised): 40 min on 16 vCPUs (AMD EPYC).", "UppASD, classical Heisenberg Monte Carlo temperature scan with the model's ground state (4 spins and 324 couplings per cell, supercells of some thousands of spins): 27 s on 16 vCPUs (Intel Xeon).", "Together these used 11 vCPU-hours."]}}